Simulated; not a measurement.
{"formula": "Ti5MoZn2", "space_group": "I4/mmm", "property": "electric field gradients and quadrupole couplings", "method": {"name": "r²SCAN", "program": "dft", "known_error": "In our tests on 74 crystals, none a known magnet or with a U, 83 quadrupole couplings lay typically 10% from the measured ones, but small ones can be far off, and in four salts with nearly degenerate d orbitals Fe's Mössbauer splittings were mostly 1.6 to 3 times too large."}, "notes": ["The gradients are for atoms at rest. Vzz is the tensor's principal value of largest size. A coupling is the size of eQVzz/h, for the isotope's tabulated quadrupole moment Q (Stone, IAEA, INDC(NDS)-0833, 2021). A site's number counts its element's sites in the structure's order.", "The gradients are those of the magnetic state, whose order, uneven filling of the orbitals or slight distortion can give a site a gradient or an asymmetry that the structure's symmetry forbids. Where it makes a site's atoms differ, the largest is given. An NQR line leaves out the hyperfine field of that order, which would split it.", "The remaining notes are on the crystal's structure and ground state.", "r²SCAN can give a metal moments that are too large, or that the real one lacks, and can choose the wrong order."], "caution": "Some of these results are doubtful; see the notes after them.", "values": {"sites": {"Ti1": {"Vzz_1e21_V_per_m2": 3.2, "asymmetry": 0.0, "isotope": "49Ti", "quadrupole_coupling_size_MHz": 19.1, "highest_NQR_line_MHz": 4.09}, "Ti2": {"Vzz_1e21_V_per_m2": -1.93, "asymmetry": 0.05, "isotope": "49Ti", "quadrupole_coupling_size_MHz": 11.5, "highest_NQR_line_MHz": 2.47}, "Mo": {"Vzz_1e21_V_per_m2": 7.74, "asymmetry": 0.0, "isotope": "95Mo", "quadrupole_coupling_size_MHz": 4.12, "highest_NQR_line_MHz": 1.24}, "Zn": {"Vzz_1e21_V_per_m2": -3.64, "asymmetry": 0.0, "Vzz_axis": "along c (along its bonds to Mo and Ti)", "isotope": "67Zn", "quadrupole_coupling_size_MHz": 10.7, "highest_NQR_line_MHz": 3.22}}}, "structure": {"cell": {"a": 4.58, "c": 12.224}, "sites": [["Ti", "2a", 0, 0, 0], ["Ti", "8g", 0, 0.5, 0.1238], ["Mo", "2b", 0, 0, 0.5], ["Zn", "4e", 0, 0, 0.2494]], "relaxed_in": "r²SCAN", "starting_structure": "a calculated one from the Alexandria database"}, "ground_state": {"method": "r²SCAN", "program": "dft", "energy_above_hull_meV_per_atom": 35, "magnetic_order": "ferromagnetic"}, "notes_on_the_results": {"notes": ["At Ti1, Ti2 and Mo, a coarser mesh of k-points may change the gradient by up to a quarter, or by 0.04 × 10²¹ V/m² where it is small."]}, "run_times": {"this_property": ["r²SCAN single point with electric field gradients, 2 runs (8 atoms, spin-polarised): 29 s (1,600 k-points) and 46 s (3,087 k-points) on 16 vCPUs (AMD EPYC)."]}}